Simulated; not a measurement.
{"formula": "Zn3Te2Se", "space_group": "Cc", "property": "point defect", "of": {"defect": "N on Te's site", "site": ["Te", "4a", 0.3854, 0.253, 0.6371]}, "method": {"name": "r²SCAN+rVV10 supercell at one k-point, searched from several starting structures in PBEsol, corrected for its size, and set against HSE06's band edges", "program": "VASP 6.6.1, with our DFT code for the band edges and the permittivity, and pydefect 0.10.1 for the correction", "known_error": "Twenty-four acceptors' levels were 0.26 eV from measured ones on average, and mostly too deep; formation energies were 0.5 eV off for Schottky and Frenkel pairs, nearly all in halides, and a like calculation of neutral oxygen vacancies was 0.8 eV off."}, "notes": ["N₂ is taken as no richer than at 1000 K and 1 bar, and all else is at 0 K.", "Only the nearest neighbours are listed, so longer bonds may be left out.", "The remaining notes are on the crystal's structure and ground state.", "The gap in r²SCAN+rVV10 is typically 20 to 30% too narrow, by our tests.", "With spin–orbit coupling a gap in r²SCAN+rVV10 is usually too narrow, so it needn't be nearer the real one than the gap without."], "caution": "Some of these results are doubtful; see the notes after them.", "values": {"host_band_gap_eV": 2.23, "stable_charges": [0, -1], "transition_levels": [{"charges": "0/-1", "above_valence_band_eV": 0.06, "below_conduction_band_eV": 2.17, "kind": "shallow acceptor"}], "formation_energy_with_fermi_level_at_valence_band_top_eV": {"0": 2.66, "-1": 2.72}, "formation_energy_with_fermi_level_in_mid_gap_eV": 1.6, "growth_for_these_energies": {"favours_the_defect": "most", "chemical_potentials_from_elements_at_0_K_eV": {"N": -1.03, "Te": -1.07}, "in_equilibrium_with": ["the phases into which the crystal would decompose, in its place", "N₂ gas at 1000 K and 1 bar", "elemental Zn", "solid ZnTe from the Materials Project"]}}, "structure": {"cell": {"a": 7.269, "b": 12.589, "c": 7.265, "beta": 109.43}, "sites": [["Zn", "4a", 0, 0.0751, 0], ["Zn", "4a", 0.0044, 0.2396, 0.5187], ["Zn", "4a", 0.0268, 0.4165, 0.0199], ["Te", "4a", 0.3847, 0.0846, 0.1374], ["Te", "4a", 0.3854, 0.253, 0.6371], ["Se", "4a", 0.3853, 0.42, 0.1382]], "relaxed_in": "r²SCAN+rVV10", "starting_structure": "a calculated one from the Alexandria database"}, "ground_state": {"method": "r²SCAN+rVV10", "program": "our DFT code", "energy_above_hull_meV_per_atom": 13, "magnetic_order": "none"}, "notes_on_the_results": {"notes": ["Charges from +1 to −1 were calculated, in a supercell of 48 atoms whose images lie 11.1 Å apart. There, at one mean-value k-point, away from Γ, VASP relaxed nine defect structures with PBEsol, and then, with r²SCAN+rVV10, the best at each charge that the defect held. A relaxation stops, often at its first step in the second functional, once it is predicted to gain under 4 meV more in the first or 8 meV in the second, and that gain is counted. One that runs out of steps may have up to 50 meV left. The size correction (after Kumagai and Oba) uses a static permittivity of 10.1 to 10.2 by axis. Of two sites it is on the one that is lowest at a charge of −1, by 0.01 eV in PBEsol. Its other charges were started only there, and on another site its levels may differ.", "Aligned by the mean electrostatic potential, HSE06's valence-band top lies 0.27 eV below r²SCAN+rVV10's, and its conduction-band bottom 0.23 eV above r²SCAN+rVV10's, whose gap is 1.73 eV with the supercell's settings. These values leave out spin–orbit coupling, which narrows the ground state's gap by 0.21 eV. Unless it is said below, a deep level stays put while those edges move, so its depth changes by that edge's shift.", "The level (0/−1) is shallow: no deeper state of its hole was found by a search that began in PBEsol, and a hydrogen-like model with a calculated band mass of 0.41 free-electron masses binds it by roughly 0.055 eV.", "At a charge of −1, it has 4 Zn at 1.98 Å, where Te had 4 Zn at 2.62 Å.", "These energies put the crystal 13 meV per atom above its competing phases of other formulas, which is within the functional's error, so it is taken as level with them, which narrows the chemical potentials' range or fixes them."]}, "run_times": {"this_property": ["Our DFT code, r²SCAN single point, 2 runs (12 atoms): 22 s (5×5×5 k-mesh) and 29 s (36 k-points) on 4 vCPUs.", "Our DFT code, r²SCAN single point with band energies, 2 runs (12 atoms, 36 k-points): 11 s (bands at 83 k-points) and 11 s (bands at 19 k-points) on 16 vCPUs (AMD EPYC).", "Our DFT code, r²SCAN single point with band energies (12 atoms, 4×4×4 k-mesh, bands at 4 k-points): 25 s on 4 vCPUs (AMD EPYC).", "Our DFT code, HSE06 single point with band energies (12 atoms, 36 k-points, bands at 2 k-points): 2.5 min on 16 vCPUs (AMD EPYC).", "Our DFT code, r²SCAN DFPT Γ-point phonons, permittivity and Born charges with their ground state (12 atoms, 60 k-points, 5×5×5 k-mesh for the density and further k-points of its own for the field's response): 3.7 min on 16 vCPUs (AMD EPYC).", "pydefect, finite-size charge corrections, 8 runs: 2 s each on 4 vCPUs (AMD EPYC), summing to 16 s.", "Its runs, timed or not, include those on the perfect crystal, and any on an element, but not those behind its hull of competing phases."]}}